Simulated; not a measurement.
{"material": "AlN with Ca on 25% of the cation sites and Ti on 25% of the cation sites, stress-free", "series": ["AlN with 12 X on cation sites and 12 Ti on cation sites, in a cell of 48 formula units, stress-free: the element X changes", "AlN with n Ca on cation sites and n Ti on cation sites, in a cell of 48 formula units, stress-free: the number n changes", "AlN with 12 Ca on cation sites and 12 X on cation sites, in a cell of 48 formula units, stress-free: the element X changes"], "method": "Plane-wave PAW DFT in our DFT code, with static nuclei, in a neutral periodic cell of 48 formula units, Al24Ca12Ti12N48. Structures were searched with the learned potential PET-MAD, which also proposed the steps, and relaxed on r²SCAN+rVV10's forces at the k-point (¼, ¼, ¼). Values in r²SCAN, PBEsol and LDA are each relaxed again in that functional, on its own lattice, and HSE06's are single points on the r²SCAN+rVV10 structures. Energies, gaps and charges are taken on four k-points that include Γ, after a search for lower electronic states, which also tries spin in the main method, and in the others if the gap is narrow. A gap is between the last filled and the first empty level there, a defect's included. The smooth cutoff is centred at 570 eV, or 510 eV in HSE06. The cell's size and c/a are free, and it keeps its hexagonal or cubic shape. The cations are in one fixed quasi-random arrangement. Coordinations are Hoppe's effective ones, with their weighted bond lengths. The layered structure is the wurtzite's own cell, relaxed with each column's mean buckling held at zero, so it needn't be a minimum. Rock salt and zinc blende have a quasi-random arrangement of their own. Two cells' levels are lined up by the mean electrostatic potential at their N atoms. There is no vibrational, surface or interface energy.", "known_errors": ["The checks against measurements give mean differences, for r²SCAN+rVV10 unless another method is named. Our marks were set beforehand. A value's is in brackets, and changes between compositions or stresses have to be within 50% of their size, with 80% going the right way.", "The lattice constant a, against AlScN and GaScN films: 0.8% off on 13 values (mark 1%); the changes are 31% off; 9 of 9 go the right way. This met our marks.", "The ratio c/a, against AlScN, AlBN, GaScN and ZnMgO films: 0.9% off on 20 values (mark 1.5%); the changes are 33% off; 12 of 12 go the right way. This met our marks.", "The HSE06 gap, against AlScN, AlBN, AlYN and ZnMgO films: 12% off on 13 values (mark 10%); the changes are 39% off; 7 of 8 go the right way. This missed our marks.", "The dopant's share past which rock salt is lower than wurtzite, against where it first appears in films: 33% off on 4 values (mark 25%). This missed our marks. It's 49% against 35 to 40% in AlScN, 37% against 58% in ZnMgO, and 19% against 30% in AlCrN.", "Other dopants weren't checked, nor the effects of vacancies or strain.", "VASP's r²SCAN+rVV10 differs by 1% on 7 energies (of 339 meV per formula unit on average).", "In undoped crystals, on 33 energies (of 350 meV per formula unit on average), the differences from the RPA are 3% for r²SCAN+rVV10, 5% for r²SCAN, 9% for PBEsol, 6% for LDA and 4% for HSE06.", "A doped cell's stress-free phases are searched twice, the second time harder. So a lower form may remain.", "Another quasi-random arrangement of the dopants changed 36 energies between phases by 5% on average, and 27 meV per formula unit at most."], "energy_over_the_wurtzite_phase_meV_per_formula_unit": {"layered hexagonal (held flat)": {"r²SCAN+rVV10": 135.6, "r²SCAN": 147.4, "PBEsol": 98.0, "LDA": 83.8, "HSE06": 145.2, "methods_agree_on_the_sign": "yes"}, "rock salt": {"r²SCAN+rVV10": 157.3, "r²SCAN": 201.3, "PBEsol": 92.8, "LDA": 61.9, "HSE06": 191.1, "methods_agree_on_the_sign": "yes"}, "zinc blende": {"r²SCAN+rVV10": 154.6, "r²SCAN": 153.4, "PBEsol": 144.1, "LDA": 148.2, "HSE06": 157.4, "methods_agree_on_the_sign": "yes"}}, "lowest_of_these": {"r²SCAN+rVV10": "wurtzite", "r²SCAN": "wurtzite", "PBEsol": "wurtzite", "LDA": "wurtzite", "HSE06": "wurtzite"}, "changes": {"from": "AlN, stress-free", "the layered hexagonal (held flat) phase's energy over the wurtzite phase's, in meV per formula unit": {"r²SCAN+rVV10": -81.8, "r²SCAN": -80.0, "PBEsol": -86.7, "LDA": -97.4, "HSE06": -70.7, "methods_agree_on_the_sign": "yes"}, "the rock salt phase's energy over the wurtzite phase's, in meV per formula unit": {"r²SCAN+rVV10": -143.6, "r²SCAN": -140.9, "PBEsol": -115.9, "LDA": -132.1, "HSE06": -99.3, "methods_agree_on_the_sign": "yes"}, "the zinc blende phase's energy over the wurtzite phase's, in meV per formula unit": {"r²SCAN+rVV10": 106.7, "r²SCAN": 105.1, "PBEsol": 99.6, "LDA": 103.1, "HSE06": 105.1, "methods_agree_on_the_sign": "yes"}, "the wurtzite phase's gap, in eV": {"r²SCAN+rVV10": -3.24, "r²SCAN": -3.25, "PBEsol": -2.71, "LDA": -3.06, "HSE06": -3.13, "methods_agree_on_the_sign": "yes"}, "the wurtzite phase's last filled and first empty levels, in eV": {"HSE06": [1.14, -1.99]}}, "phases": {"wurtzite": {"search": "PET-MAD relaxed 51 starts, of which 51 kept this phase, and r²SCAN+rVV10 refined 2.", "r²SCAN+rVV10": {"a_A": 3.334, "c_A": 5.116, "c_over_a": 1.535, "mean_u": 0.3945, "least_and_most_buckling_of_a_column_A": [0.11, 0.77], "volume_per_cation_site_A3": 24.63, "by_element": {"Al": {"coordination": 3.9, "bond_A": 1.908, "bader_charge_e": 2.49}, "Ca": {"coordination": 4.1, "bond_A": 2.31, "bader_charge_e": 1.45}, "Ti": {"coordination": 3.7, "bond_A": 1.916, "bader_charge_e": 2.0}, "N": {"coordination": 3.2, "bond_A": 1.927, "bader_charge_e": -2.1}}}, "r²SCAN": {"a_A": 3.338, "c_A": 5.133}, "PBEsol": {"a_A": 3.337, "c_A": 5.098}, "LDA": {"a_A": 3.311, "c_A": 5.042}, "gap_eV": {"r²SCAN+rVV10": 1.65, "r²SCAN": 1.65, "PBEsol": 1.4, "LDA": 1.36, "HSE06": 2.5}}, "layered hexagonal (held flat)": {"r²SCAN+rVV10": {"a_A": 3.505, "c_A": 4.385, "c_over_a": 1.251, "mean_u": 0.5, "least_and_most_buckling_of_a_column_A": [0.0, 0.0], "volume_per_cation_site_A3": 23.33, "by_element": {"Al": {"coordination": 4.3, "bond_A": 1.971, "bader_charge_e": 2.5}, "Ca": {"coordination": 4.8, "bond_A": 2.28, "bader_charge_e": 1.41}, "Ti": {"coordination": 4.2, "bond_A": 1.981, "bader_charge_e": 2.03}, "N": {"coordination": 3.9, "bond_A": 2.005, "bader_charge_e": -2.11}}}, "r²SCAN": {"a_A": 3.511, "c_A": 4.395}, "PBEsol": {"a_A": 3.509, "c_A": 4.362}, "LDA": {"a_A": 3.481, "c_A": 4.316}, "gap_eV": {"r²SCAN+rVV10": 0.81, "r²SCAN": 0.82, "PBEsol": 0.55, "LDA": 0.5, "HSE06": 1.59}, "last_filled_and_first_empty_levels'_shifts_from_the_wurtzite_phase_eV": {"HSE06": [0.45, -0.46]}}, "rock salt": {"search": "PET-MAD relaxed 51 starts, of which 51 kept this phase, and r²SCAN+rVV10 refined 3.", "r²SCAN+rVV10": {"a_A": 4.334, "volume_per_cation_site_A3": 20.35, "by_element": {"Al": {"coordination": 5.0, "bond_A": 2.038, "bader_charge_e": 2.5}, "Ti": {"coordination": 5.1, "bond_A": 2.052, "bader_charge_e": 2.06}, "Ca": {"coordination": 5.8, "bond_A": 2.329, "bader_charge_e": 1.4}, "N": {"coordination": 4.7, "bond_A": 2.076, "bader_charge_e": -2.12}}}, "r²SCAN": {"a_A": 4.349}, "PBEsol": {"a_A": 4.321}, "LDA": {"a_A": 4.28}, "gap_eV": {"r²SCAN+rVV10": 1.44, "r²SCAN": 1.5, "PBEsol": 1.06, "LDA": 0.97, "HSE06": 2.19}, "last_filled_and_first_empty_levels'_shifts_from_the_wurtzite_phase_eV": {"HSE06": [-0.01, -0.32]}}, "zinc blende": {"search": "PET-MAD relaxed 51 starts, of which 51 kept this phase, and r²SCAN+rVV10 refined 2.", "r²SCAN+rVV10": {"a_A": 4.631, "volume_per_cation_site_A3": 24.83, "by_element": {"Al": {"coordination": 3.8, "bond_A": 1.914, "bader_charge_e": 2.47}, "Ti": {"coordination": 3.8, "bond_A": 1.926, "bader_charge_e": 2.0}, "Ca": {"coordination": 3.9, "bond_A": 2.274, "bader_charge_e": 1.43}, "N": {"coordination": 3.3, "bond_A": 1.938, "bader_charge_e": -2.09}}}, "r²SCAN": {"a_A": 4.64}, "PBEsol": {"a_A": 4.63}, "LDA": {"a_A": 4.589}, "gap_eV": {"r²SCAN+rVV10": 1.2, "r²SCAN": 1.21, "PBEsol": 0.99, "LDA": 0.96, "HSE06": 1.9}, "last_filled_and_first_empty_levels'_shifts_from_the_wurtzite_phase_eV": {"HSE06": [0.22, -0.37]}}}, "r²SCAN+rVV10_structure_of_the_wurtzite_phase": {"cell_A": [[10.002, 0.0, 0.0], [0.0, 11.549, 0.0], [0.0, 0.0, 10.233]], "fractional_positions": {"Al": "0.9936 0.0026 0.9998; 0.1685 0.2441 0.9986; 0.9892 0.0106 0.5015; 0.1541 0.2562 0.5076; 0.9890 0.1773 0.7504; 0.1458 0.4104 0.7448; 0.9833 0.6584 0.2596; 0.9911 0.4973 0.5098; 0.9950 0.6535 0.7415; 0.3363 0.1715 0.2623; 0.5081 0.4177 0.2640; 0.5015 0.2561 0.4984; 0.5088 0.9245 0.2679; 0.5222 0.9109 0.7494; 0.8283 0.2560 0.9874; 0.6741 0.0032 0.5039; 0.8385 0.2489 0.5092; 0.6707 0.1705 0.7446; 0.8310 0.4167 0.7453; 0.6702 0.4953 0.0038; 0.8230 0.9147 0.2706; 0.6751 0.4969 0.5052; 0.8361 0.7482 0.5065; 0.6833 0.6609 0.7476", "Ca": "0.9917 0.1664 0.2324; 0.1656 0.4157 0.2418; 0.1538 0.9221 0.2356; 0.1434 0.9103 0.7512; 0.3497 0.9963 0.9874; 0.3331 0.9987 0.4944; 0.3350 0.1640 0.7304; 0.5110 0.4127 0.7466; 0.3279 0.4944 0.9920; 0.3375 0.6870 0.7425; 0.6972 0.0057 0.0044; 0.8418 0.7582 0.9883", "Ti": "0.9894 0.4950 0.9877; 0.1632 0.7424 0.0168; 0.1476 0.7454 0.4919; 0.5073 0.2550 0.0095; 0.5144 0.7445 0.0087; 0.3389 0.6662 0.2571; 0.3222 0.4929 0.5078; 0.5175 0.7506 0.4999; 0.6631 0.1663 0.2600; 0.8232 0.4172 0.2499; 0.6709 0.6665 0.2579; 0.8376 0.9241 0.7258", "N": "0.9458 0.9855 0.1709; 0.1906 0.2342 0.1772; 0.9957 0.1717 0.4543; 0.1533 0.4239 0.4637; 0.9751 0.0278 0.6796; 0.1354 0.2598 0.6903; 0.9959 0.1675 0.9466; 0.1316 0.4007 0.9412; 0.9651 0.5089 0.1797; 0.1560 0.7128 0.2092; 0.9812 0.6539 0.4433; 0.1279 0.9037 0.4634; 0.9895 0.4953 0.6958; 0.1353 0.7287 0.6664; 0.0254 0.6499 0.9276; 0.1434 0.8997 0.9897; 0.3618 0.0113 0.2349; 0.5036 0.2557 0.2148; 0.3268 0.2026 0.4494; 0.5119 0.4212 0.4531; 0.3542 0.9643 0.7258; 0.5286 0.2381 0.6699; 0.3441 0.1999 0.9495; 0.5229 0.4094 0.9734; 0.3644 0.5146 0.2249; 0.5108 0.7572 0.2112; 0.3375 0.6695 0.4554; 0.5339 0.9040 0.4498; 0.3057 0.4894 0.6880; 0.5459 0.7545 0.6776; 0.3368 0.6936 0.9749; 0.5385 0.8829 0.9343; 0.6662 0.0027 0.2294; 0.8018 0.2670 0.1773; 0.6771 0.1677 0.4451; 0.8339 0.4122 0.4419; 0.6693 0.0073 0.6919; 0.8297 0.2574 0.6958; 0.6686 0.1874 0.9312; 0.8255 0.4171 0.9358; 0.6653 0.5029 0.1992; 0.8267 0.7490 0.2214; 0.6783 0.6597 0.4446; 0.8317 0.9143 0.4589; 0.6961 0.5118 0.6820; 0.8411 0.7430 0.6954; 0.6539 0.6451 0.9358; 0.8685 0.9299 0.8971"}}, "run_times": ["one phase's search with PET-MAD, and its r²SCAN+rVV10 relaxations in our DFT code, 6 runs (96 atoms): 167 to 325 s each on 8 vCPUs (AMD EPYC).", "one route's r²SCAN+rVV10 relaxations and elastic bands in our DFT code, with starts and steps from PET-MAD (96 atoms): 350 s on 8 vCPUs (AMD EPYC).", "r²SCAN+rVV10 single points in our DFT code, with a search for lower electronic states and Bader charges (96 atoms): 245 s on 16 vCPUs (AMD EPYC).", "the phases, bands and saddle relaxed again in r²SCAN, in our DFT code, with steps from PET-MAD (96 atoms): 139 s on 8 vCPUs (AMD EPYC).", "r²SCAN single points in our DFT code, with a search for lower electronic states (96 atoms): 96 s on 16 vCPUs (AMD EPYC).", "the phases, bands and saddle relaxed again in PBEsol, in our DFT code, with steps from PET-MAD (96 atoms): 179 s on 8 vCPUs (AMD EPYC).", "PBEsol single points in our DFT code, with a search for lower electronic states (96 atoms): 149 s on 16 vCPUs (Intel Xeon).", "the phases, bands and saddle relaxed again in LDA, in our DFT code, with steps from PET-MAD (96 atoms): 245 s on 8 vCPUs (AMD EPYC).", "LDA single points in our DFT code, with a search for lower electronic states (96 atoms): 79 s on 16 vCPUs (AMD EPYC).", "HSE06 single points in our DFT code, with a search for lower electronic states (96 atoms): 71 s on one H200."]}